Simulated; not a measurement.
{"formula": "Gd2Re3B6", "space_group": "C2/c", "property": "magnetic moments under pressure", "method": {"name": "r²SCAN, from cells of slightly less and more volume with the shape and atoms relaxed, at 0 K", "program": "dft", "known_error": "In our tests of r²SCAN on three strongly magnetic metals, the net moment's fall with pressure was within 12% of the measured one in two of them, but three times too small in YFe₂, and in 29 crystals whose d ln m/d ln V was 1 or more, another meta-GGA found no magnetic order in half, and typically differed by a factor of two in the rest."}, "notes": ["The values leave out spin–orbit coupling.", "The remaining notes are on the crystal's structure and ground state.", "r²SCAN can choose the wrong magnetic order in a metal."], "caution": "The crystal's structure or ground state is in some doubt; see the notes after the results.", "structure": {"cell": {"a": 6.779, "b": 10.438, "c": 7.507, "beta": 91.06}, "sites": [["Gd", "8f", 0.229, 0.1728, 0.1761], ["Re", "4e", 0, 0.9131, 0.25], ["Re", "8f", 0.1014, 0.4086, 0.4114], ["B", "8f", 0.1039, 0.0462, 0.4655], ["B", "8f", 0.1271, 0.2138, 0.5207], ["B", "8f", 0.1995, 0.4517, 0.1307]], "relaxed_in": "r²SCAN", "starting_structure": "a calculated one from the Open Quantum Materials Database"}, "values": {"log_moment_slope_with_log_volume": 0.04, "hydrostatic_bulk_modulus_GPa": 230}, "ground_state": {"method": "r²SCAN", "program": "dft", "energy_above_hull_meV_per_atom": 0, "magnetic_order": "ferromagnetic", "kind_of_order_is_decided_in_this_method": false}, "notes_on_the_results": {"notes": ["With 2% less and more volume (steps of 0.02 in ln V), and the shape and atoms relaxed, in the same magnetic order, the pressure changes by +4.79 and −4.41 GPa, which is a bulk modulus of 230 GPa. Each 1% of volume changes a by 0.30%, b by 0.34% and c by 0.36%, and the angles too.", "The integral of the spin density's size, which is 1.34 μB per atom, changes by −0.08% when squeezed and by +0.08% when stretched, so d ln m/d ln V is 0.04. The net moment changes by −0.009 and +0.008 μB per formula unit.", "The remaining notes are on the crystal's structure and ground state.", "The magnetic order is undecided, since the lowest states are too close to rank with confidence."]}, "run_times": {"this_property": ["r²SCAN relaxation in a fixed cell, 7 runs (22 atoms, 360 k-points, spin-polarised): from 66 s (3 steps) to 2.7 min (5 steps) on 16 vCPUs (AMD EPYC), summing to 13 min."]}}